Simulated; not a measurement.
{"material": "amorphous SiO₂/largely crystalline HfO₂ with an oxide layer of 75% Al and 25% Ag", "family": "dipole layers between amorphous silica and largely crystalline hafnia", "design": {"dopant": "Al", "codopant": "Ag", "share": 25}, "added_cations_1e14_per_cm2": {"Ag": 1.81, "Al": 5.44}, "method": "Learned potentials made this structure. NEP89 quenched the two films, and PET-MAD relaxed them, and then, with every mass set to 25 u, melted the middle of the stack at 5000 K, held it at 3200 K for 4.5 ps, cooled it to 1400 K in 9 ps and then to 100 K, and relaxed it. r²SCAN at 500 eV (PAW, Γ point, dipole correction) then relaxed it for up to 12 steps, towards 0.12 eV/Å. Atoms tagged 0 stayed where the potentials put them, and those tagged 2 moved as one body. The undoped stacks' and crystalline oxides' values were calculated beforehand in the DFT code, with the same PAW files. A threshold shift is the vacuum step of a blank, which is the same stack with a layer of HfO₂, less this stack's.", "check_against_measurements": "This method missed its check: for six elements, differences between mean shifts were 0.32 V off, where 0.25 was allowed and predicting no change gives 0.44. That supports a large change's direction, and not its size. The other quantities are unchecked. No measured shift was compared for Ag. Measured with Al alone, in other stacks: +40 mV for each 10¹⁴/cm² (Suarez-Segovia et al., IEEE Electron Device Letters), and +0.12 V for 0.56 nm of its oxide (Zheng et al., IEEE Transactions on Electron Devices, 2022).", "limits": "There is no silicon channel, gate metal or fixed charge, and the layer was put at the interface by hand. The potentials have no explicit long-range electrostatics. PET-MAD's energies favour large dipoles more than r²SCAN's do, so it probably exaggerates differences between layers. The slab's free faces can set its gap. The melt's height is fixed by an assumed volume for each oxide, which the added thickness mostly repeats.", "note": "This is one small glass. Its step scatters from glass to glass by 0.6 to 1.2 V, depending on the layer, so only the mean of many is a prediction. A state's shares are as the DFT code divides it among the atoms, and another division would give other shares.", "zero_of_the_shifts": "The blank only adds HfO₂ to HfO₂, which should shift nothing, yet its vacuum step lies 0.26 ± 0.05 V from that of the stack with no layer, for an unknown cause. So the zero of these shifts is unsure by about that much, and those from the blank were mostly more negative than the measured ones.", "threshold_shift_of_all_cells_V": {"mean": -0.353, "standard_error": 0.078, "cells": 125, "mean_from_the_stack_with_no_layer": -0.095}, "r2SCAN": {"vacuum_step_hafnia_less_silica_eV": -1.719, "slab_gap_eV": 3.177, "highest_filled_state_shares": {"Si": 0.02, "O": 0.44, "Hf": 0.0, "Al": 0.01, "Ag": 0.52}, "lowest_empty_state_shares": {"Si": 0.04, "O": 0.49, "Hf": 0.2, "Al": 0.03, "Ag": 0.23}, "threshold_shift_V": 0.757, "largest_force_left_eV_per_angstrom": 0.057, "dopants": {"Ag": {"effective_coordination_number": 3.06, "oxygen_bond_angstrom": 2.339, "share_of_its_oxygens_on_Si": 0.75, "share_of_its_oxygens_on_Hf": 0.25}, "Al": {"effective_coordination_number": 4.2, "oxygen_bond_angstrom": 1.806, "share_of_its_oxygens_on_Si": 0.41, "share_of_its_oxygens_on_Hf": 0.41}}, "Si_O_Si_bridges": 43, "oxygens_on_one_Si": 10, "O_O_bonds": 0}, "structure_from_the_learned_potentials": {"cell_angstrom": [10.5, 10.5, 28.0], "elements": "Si O Si O O Si Si O Si O O O O Si O Si O O O O Si O Si O O Si Si Si O O O O Si O O Si O O O Si O O O Si O Si O O O O O O O Si Si O O O O O O O Si Si Si O Si O O Si O O Hf Hf Hf Hf Hf O O O Hf Hf O Hf Hf O O O O O O Hf O O O O O O Hf Hf O Hf O O O O O O Hf O O O Hf O Hf O Hf Hf O O O O O Hf O Hf O O O O O Hf Hf O Hf Hf O O O O O O O O O Al O Al O O Al Ag Al Al Al O O O O O O Ag", "tags": "111100101001000000000101111000010101001010100010101100110001111111110011222122222111221121121212111112121112121222121121221212121221122121112122111111111111111111", "positions_angstrom": [[7.889, 5.132, 8.646], [5.234, 1.719, 12.071], [0.918, 1.602, 11.276], [2.499, 1.526, 11.73], [0.617, 8.298, 5.522], [5.634, 7.336, 8.203], [2.124, 5.766, 14.117], [6.863, 6.361, 8.653], [9.17, 10.255, 11.156], [8.092, 10.269, 7.599], [0.619, 5.64, 5.658], [1.841, 5.658, 12.527], [3.835, 1.949, 5.032], [0.667, 4.243, 6.488], [4.625, 6.351, 7.377], [8.202, 0.136, 6.004], [4.425, 3.103, 7.274], [7.179, 9.641, 5.192], [0.771, 4.534, 8.087], [8.822, 2.155, 8.233], [4.677, 1.736, 8.112], [7.797, 4.355, 10.02], [8.435, 2.931, 6.866], [2.263, 9.267, 9.5], [5.624, 4.389, 12.548], [1.563, 6.884, 11.498], [4.017, 1.168, 11.167], [1.352, 7.004, 6.118], [7.817, 1.752, 5.881], [5.42, 7.312, 5.031], [9.778, 3.491, 6.166], [10.061, 9.394, 10.031], [3.579, 0.453, 5.675], [8.153, 2.666, 12.918], [2.006, 3.444, 6.056], [3.591, 8.738, 10.262], [9.753, 10.49, 5.524], [1.272, 7.04, 7.752], [3.007, 7.568, 11.23], [5.799, 8.831, 5.597], [4.186, 10.044, 11.022], [2.869, 7.014, 5.57], [3.198, 3.187, 14.42], [7.788, 0.97, 8.647], [6.238, 1.427, 8.436], [0.658, 9.84, 6.02], [6.646, 8.78, 14.424], [2.009, 0.063, 5.465], [9.292, 5.979, 8.44], [0.725, 9.852, 7.629], [8.093, 0.542, 10.193], [5.638, 3.025, 14.622], [3.978, 0.544, 7.253], [3.627, 3.347, 5.878], [0.47, 8.372, 13.839], [0.951, 1.096, 9.698], [5.976, 8.555, 7.19], [4.214, 4.76, 5.279], [7.401, 4.099, 7.389], [1.287, 9.624, 14.327], [8.294, 9.646, 12.41], [4.063, 1.86, 9.637], [8.102, 9.416, 14.044], [0.393, 5.999, 8.674], [9.71, 3.172, 13.071], [0.602, 7.97, 12.27], [0.857, 10.024, 9.22], [9.378, 8.293, 14.317], [4.566, 9.791, 5.114], [4.319, 6.324, 5.774], [0.161, 2.987, 11.69], [0.818, 6.298, 10.197], [6.92, 4.353, 21.438], [9.508, 2.599, 22.536], [4.257, 9.602, 22.529], [2.817, 4.417, 17.686], [9.51, 9.599, 22.534], [8.361, 0.853, 22.962], [5.511, 6.1, 20.953], [2.789, 6.102, 21.149], [1.674, 4.352, 21.44], [5.416, 6.054, 18.83], [6.638, 4.306, 19.308], [0.209, 2.677, 18.675], [9.507, 6.098, 22.535], [5.551, 4.355, 22.912], [9.502, 6.695, 16.928], [1.46, 4.355, 19.294], [0.301, 7.854, 22.902], [4.054, 6.048, 17.28], [6.744, 0.759, 19.182], [1.674, 7.853, 21.432], [9.064, 2.1, 17.696], [8.359, 4.352, 22.964], [1.474, 9.318, 17.147], [0.3, 4.348, 22.91], [5.469, 0.663, 15.796], [8.988, 9.795, 17.716], [2.813, 7.714, 17.522], [9.915, 5.587, 15.191], [1.496, 7.859, 19.254], [6.923, 7.847, 21.434], [3.688, 5.798, 14.397], [2.787, 2.604, 21.152], [6.631, 2.555, 17.303], [2.645, 1.182, 15.578], [9.474, 4.458, 18.799], [0.262, 2.594, 20.954], [5.208, 2.525, 18.786], [8.041, 6.098, 21.142], [6.704, 7.832, 19.34], [5.508, 2.61, 20.953], [6.924, 0.852, 21.434], [2.786, 9.603, 21.141], [0.21, 9.515, 18.775], [5.55, 0.854, 22.901], [7.653, 0.76, 16.932], [5.33, 9.751, 18.927], [8.361, 7.845, 22.962], [4.095, 2.974, 17.056], [8.036, 2.604, 21.147], [3.11, 7.856, 22.959], [9.439, 7.793, 19.213], [4.257, 2.604, 22.539], [6.951, 6.051, 17.467], [1.671, 0.852, 21.435], [8.709, 4.292, 15.849], [3.11, 0.851, 22.96], [4.149, 4.329, 19.186], [0.259, 9.603, 20.948], [5.551, 7.853, 22.905], [8.024, 7.868, 17.779], [7.885, 4.095, 17.611], [3.11, 4.356, 22.969], [4.259, 6.103, 22.538], [0.109, 6.153, 18.806], [5.51, 9.598, 20.946], [6.469, 9.275, 17.157], [4.154, 0.788, 18.84], [1.309, 3.059, 17.015], [0.266, 6.098, 20.955], [0.944, 0.85, 19.208], [0.301, 0.847, 22.908], [8.033, 9.6, 21.152], [10.367, 0.53, 11.949], [6.387, 2.782, 13.001], [9.573, 4.846, 13.338], [5.485, 9.435, 15.603], [1.144, 7.052, 14.624], [0.102, 2.497, 14.253], [1.601, 2.716, 15.158], [5.673, 3.731, 10.277], [4.516, 4.289, 13.93], [2.277, 10.018, 15.698], [4.334, 2.054, 15.504], [3.768, 8.934, 15.978], [4.796, 8.034, 9.417], [1.265, 4.701, 15.032], [1.547, 6.104, 17.369], [4.212, 8.009, 18.871], [8.258, 0.161, 15.095], [7.759, 5.368, 12.031]]}, "structure_after_r2SCAN": {"cell_angstrom": [10.5, 10.5, 28.0], "elements": "Si O Si O O Si Si O Si O O O O Si O Si O O O O Si O Si O O Si Si Si O O O O Si O O Si O O O Si O O O Si O Si O O O O O O O Si Si O O O O O O O Si Si Si O Si O O Si O O Hf Hf Hf Hf Hf O O O Hf Hf O Hf Hf O O O O O O Hf O O O O O O Hf Hf O Hf O O O O O O Hf O O O Hf O Hf O Hf Hf O O O O O Hf O Hf O O O O O Hf Hf O Hf Hf O O O O O O O O O Al O Al O O Al Ag Al Al Al O O O O O O Ag", "tags": "111100101001000000000101111000010101001010100010101100110001111111110011222122222111221121121212111112121112121222121121221212121221122121112122111111111111111111", "positions_angstrom": [[7.876, 5.12, 8.654], [5.309, 1.649, 11.978], [0.993, 1.518, 11.188], [2.546, 1.469, 11.723], [0.617, 8.298, 5.522], [5.634, 7.336, 8.203], [2.292, 5.574, 13.974], [6.863, 6.361, 8.653], [9.248, 10.158, 11.061], [8.092, 10.269, 7.599], [0.619, 5.64, 5.658], [2.011, 5.486, 12.389], [3.835, 1.949, 5.032], [0.667, 4.243, 6.488], [4.625, 6.351, 7.377], [8.202, 0.136, 6.004], [4.425, 3.103, 7.274], [7.179, 9.641, 5.192], [0.771, 4.534, 8.087], [8.822, 2.155, 8.233], [4.677, 1.736, 8.112], [7.73, 4.323, 10.012], [8.435, 2.931, 6.866], [2.316, 9.149, 9.457], [5.766, 4.29, 12.439], [1.678, 6.746, 11.425], [4.052, 1.127, 11.129], [1.352, 7.004, 6.118], [7.817, 1.752, 5.881], [5.42, 7.312, 5.031], [9.778, 3.491, 6.166], [10.132, 9.292, 9.967], [3.579, 0.453, 5.675], [8.273, 2.533, 12.725], [2.006, 3.444, 6.056], [3.633, 8.688, 10.263], [9.753, 10.49, 5.524], [1.272, 7.04, 7.752], [3.098, 7.495, 11.227], [5.799, 8.831, 5.597], [4.196, 10.002, 11.016], [2.869, 7.014, 5.57], [3.384, 3.034, 14.282], [7.788, 0.97, 8.647], [6.238, 1.427, 8.436], [0.658, 9.84, 6.02], [6.797, 8.468, 14.192], [2.009, 0.063, 5.465], [9.285, 5.969, 8.477], [0.725, 9.852, 7.629], [8.144, 0.479, 10.164], [5.819, 2.859, 14.472], [3.978, 0.544, 7.253], [3.627, 3.347, 5.878], [0.589, 8.155, 13.738], [1.068, 1.0, 9.638], [5.976, 8.555, 7.19], [4.214, 4.76, 5.279], [7.401, 4.099, 7.389], [1.368, 9.441, 14.172], [8.442, 9.398, 12.26], [4.044, 1.844, 9.62], [8.245, 9.123, 13.863], [0.39, 5.989, 8.653], [9.815, 3.052, 12.848], [0.669, 7.777, 12.178], [0.931, 9.936, 9.192], [9.499, 7.997, 14.198], [4.566, 9.791, 5.114], [4.319, 6.324, 5.774], [0.226, 2.919, 11.456], [0.907, 6.2, 10.147], [7.16, 4.012, 21.157], [9.747, 2.258, 22.256], [4.496, 9.261, 22.249], [3.05, 4.093, 17.422], [9.749, 9.258, 22.253], [8.6, 0.512, 22.681], [5.75, 5.759, 20.673], [3.029, 5.76, 20.868], [1.913, 4.011, 21.16], [5.648, 5.728, 18.548], [6.876, 3.978, 19.037], [0.447, 2.353, 18.4], [9.746, 5.757, 22.255], [5.791, 4.014, 22.632], [9.734, 6.404, 16.715], [1.704, 4.008, 19.023], [0.54, 7.513, 22.622], [4.29, 5.717, 17.02], [6.978, 0.414, 18.9], [1.913, 7.512, 21.152], [9.292, 1.79, 17.434], [8.599, 4.011, 22.684], [1.703, 9.027, 16.903], [0.54, 4.007, 22.63], [5.632, 0.388, 15.517], [9.204, 9.479, 17.481], [3.03, 7.393, 17.232], [10.071, 5.365, 14.945], [1.726, 7.532, 18.974], [7.162, 7.506, 21.154], [3.848, 5.642, 14.277], [3.026, 2.263, 20.872], [6.852, 2.243, 17.051], [2.834, 0.93, 15.253], [9.719, 4.132, 18.527], [0.502, 2.253, 20.674], [5.43, 2.199, 18.522], [8.281, 5.757, 20.862], [6.923, 7.51, 19.068], [5.747, 2.269, 20.672], [7.163, 0.511, 21.154], [3.026, 9.262, 20.86], [0.438, 9.191, 18.507], [5.789, 0.513, 22.621], [7.864, 0.454, 16.729], [5.539, 9.414, 18.658], [8.6, 7.504, 22.681], [4.292, 2.612, 16.844], [8.275, 2.263, 20.867], [3.35, 7.515, 22.679], [9.66, 7.468, 18.975], [4.497, 2.263, 22.258], [7.188, 5.732, 17.208], [1.91, 0.511, 21.154], [8.911, 4.023, 15.585], [3.35, 0.509, 22.68], [4.385, 4.011, 18.927], [0.498, 9.262, 20.668], [5.79, 7.512, 22.625], [8.254, 7.567, 17.537], [8.124, 3.767, 17.351], [3.349, 4.014, 22.689], [4.498, 5.762, 22.258], [0.337, 5.835, 18.536], [5.749, 9.257, 20.665], [6.665, 8.974, 16.892], [4.382, 0.459, 18.601], [1.511, 2.753, 16.74], [0.505, 5.756, 20.675], [1.168, 0.521, 18.935], [0.54, 0.506, 22.628], [8.272, 9.258, 20.872], [10.425, 0.458, 11.858], [6.527, 2.675, 12.829], [9.698, 4.72, 13.097], [5.658, 9.165, 15.351], [1.335, 6.867, 14.504], [0.261, 2.344, 13.976], [1.77, 2.483, 14.887], [5.518, 3.864, 10.165], [4.699, 4.145, 13.836], [2.479, 9.768, 15.463], [4.52, 1.791, 15.246], [3.949, 8.655, 15.71], [4.852, 8.019, 9.438], [1.41, 4.483, 14.821], [1.781, 5.782, 17.116], [4.43, 7.685, 18.582], [8.429, -0.136, 14.895], [7.819, 5.411, 11.979]]}, "run_times": ["melt and quench of 2 cells with the learned potential PET-MAD, 64 runs (162 atoms): 2,179 to 6,500 s each on 4 vCPUs (AMD EPYC, Intel Xeon).", "r²SCAN relaxation, 127 runs (162 atoms): 92 to 948 s each on 16 vCPUs (AMD EPYC, Intel Xeon).", "HSE06 single point, 4 runs (162 atoms): 328 to 1,134 s each on 16 vCPUs (AMD EPYC, Intel Xeon)."]}